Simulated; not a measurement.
{"material": "amorphous Zr₀.₆Hf₀.₄O₂ on monolayer MoS₂", "family": "amorphous insulators on monolayer channels", "design": {"channel": "MoS2", "host": "Zr", "guest": "Hf", "share": 0.4, "nitrogen": 0}, "what": "one periodic stack of amorphous Zr₀.₆Hf₀.₄O₂ and monolayer MoS₂, with two interfaces", "formula": "Hf14Mo12Zr21H8O74S24", "method": "A stack is periodic, with one perfect trigonal prismatic sheet of 12 formula units between the two faces of a film of the insulator. The film was melted and quenched alone by the learned potential PET-MAD, with every mass set to 25 u, and four hydrogens on each face, which extra anions balance (two H₂O in an oxide). Restraints kept it within 21 Å, the anions apart, and each hydrogen on an anion near its face. That potential, with D3's dispersion, laid the sheet on the film and set the stack's height. Then r²SCAN+rVV10 relaxed its atoms for up to about eight steps at Γ, and r²SCAN at one other k-point lined up the sheet and the film's middle by the potentials at their atoms. The insulator's edges are medians over 6 cells of the glass alone, which PET-MAD quenched and r²SCAN relaxed. They are from PBE0 with 1/ε∞ of exact exchange, in one snapshot of PET-MAD's zero-point and 300 K vibrations. The sheet is cut from the 2H crystal, as r²SCAN+rVV10 relaxes that. Its edges are the free sheet's in HSE06, each moved as spin–orbit coupling moves r²SCAN's. The code is our DFT code, but for the crystal, the spin–orbit shifts and the glass's ε∞, which are VASP's.", "check_against_measurements": {"summary": "This method failed its check, against 20 barriers for holes by photoemission on MoS₂ and WS₂ of one or more layers. A change of insulator was 1.31 eV off (root mean square), where 0.5 was allowed and predicting no change gives 1.28. The values were 1.0 eV off, and the worst, one each of TiO₂ and ZnO, 2.5 eV. Three changes of channel on silica were 0.95 eV off, against 0.57. Six conduction edges by internal photoemission were from 0.4 eV too low to 1.4 eV too high. These figures are from before hydrogen was tethered to the anions in the melt. The channel's gap, which the barrier for electrons subtracts, is unchecked, as are the density, the permittivity and the bonds.", "properties": {}}, "caveats": ["The barriers rest on the dipoles of the film's faces, which the potential and the assumed amount of hydrogen set, and the standard errors leave that out. The potential feels no long-range field, and nothing keeps a film unpolarised. So a stack's barriers are for the film's middle, between faces whose own can differ by 2 eV. An insulator that is grown on a sheet may meet it quite differently, and its screening of the sheet's gap isn't included.", "A stack has a gap if r²SCAN gives it over 0.3 eV at its one k-point. The others are averaged in, and the mean is unsound if they are the majority.", "By our own rule, a cell is partly crystallised if its cations' strongest Bragg peak is over half a perfect crystal's. Glassy ones have 0.15 to 0.4 of it, and some lie between.", "The hybrid's gaps of these glasses can miss those of real films by about 2 eV either way. Silica's is 9.9 eV against a measured 8.9 (Afanas'ev and Stesmans, 2000).", "The quick quench leaves defects in some films, such as molecules of water, or silicon with under four anions."], "against_photoemission": "This very pair wasn't compared. In the check's ZrO₂ on monolayer MoS₂, the barrier for holes is 1.51 eV below one group's measured value. In the check's ZrO₂ on multilayer MoS₂, the barrier for holes is 0.23 eV above one group's measured value. Those two groups' measurements conflict by about 1.7 eV, once the calculated change with thickness is allowed for. This design may miss by another amount.", "this_stack": {"electron_barrier_ev": 1.815, "hole_barrier_ev": 1.728, "r2scan_gap_at_one_k_point_ev": 2.075}, "mean_of_all_stacks": {"electron_barrier_ev": 2.034, "hole_barrier_ev": 1.511, "percent_with_a_gap": 100.0}, "partly_crystallised": false, "strongest_bragg_peak_of_the_cations": 0.253, "closest_pair_across_without_hydrogen": {"atoms": "S–O", "angstrom": 2.91}, "hydrogens_on_no_anion": 0, "oxygens_with_two_or_more_hydrogens": 0, "quench_ps": 14.1, "structure_from_learned_potential": {"lattice_angstrom": [[11.0, 0.0, 0.0], [-5.5, 9.526, 0.0], [0.0, 0.0, 21.783]], "sites_fractional": [["Mo", 0.1826, 0.6664, 0.0724], ["S", 0.85, 0.3321, 0.0013], ["S", 0.8518, 0.3334, 0.1434], ["Mo", 0.3501, 0.9994, 0.0741], ["S", 0.0133, 0.6666, 0.002], ["S", 0.0145, 0.6655, 0.1439], ["Mo", 0.1831, 0.1658, 0.073], ["S", 0.8474, 0.8316, 0.0023], ["S", 0.8463, 0.8312, 0.1447], ["Mo", 0.3504, 0.4997, 0.0704], ["S", 0.0154, 0.1636, 0.0013], ["S", 0.0161, 0.1661, 0.1438], ["Mo", 0.5153, 0.8326, 0.0718], ["S", 0.1823, 0.4998, 0.9999], ["S", 0.1852, 0.4989, 0.142], ["Mo", 0.5154, 0.3324, 0.0723], ["S", 0.1839, 0.9985, 0.0029], ["S", 0.1819, 0.9996, 0.1451], ["Mo", 0.6813, 0.6655, 0.0721], ["S", 0.348, 0.3301, 0.0003], ["S", 0.3499, 0.335, 0.1434], ["Mo", 0.8472, 0.9975, 0.073], ["S", 0.5182, 0.669, 0.9992], ["S", 0.5147, 0.6656, 0.1426], ["Mo", 0.6829, 0.1654, 0.0729], ["S", 0.3502, 0.8354, 0.0019], ["S", 0.3492, 0.8314, 0.1445], ["Mo", 0.8485, 0.4987, 0.0725], ["S", 0.5159, 0.1648, 0.0019], ["S", 0.5177, 0.1682, 0.1449], ["Mo", 0.0141, 0.8323, 0.0734], ["S", 0.6818, 0.4977, 0.0004], ["S", 0.6815, 0.4995, 0.1435], ["Mo", 0.017, 0.3323, 0.0719], ["S", 0.6825, 1.0, 0.001], ["S", 0.6794, 0.9968, 0.1434], ["Zr", 0.2312, 0.6886, 0.8042], ["O", 0.4972, 0.5932, 0.64], ["Zr", 0.9296, 0.3802, 0.8085], ["Zr", 0.4057, 0.0765, 0.4394], ["Hf", 0.7898, 0.9794, 0.61], ["O", 0.9957, 0.6023, 0.7961], ["O", 0.9095, 0.191, 0.7992], ["O", 0.2431, 0.2204, 0.8183], ["O", 0.5852, 0.9463, 0.595], ["Zr", 0.6386, 0.4331, 0.8482], ["O", 0.2674, 0.2226, 0.5515], ["Zr", 0.4665, 0.775, 0.5303], ["O", 0.9353, 0.6349, 0.4814], ["O", 0.8862, 0.7105, 0.7297], ["O", 0.1345, 0.4672, 0.8402], ["O", 0.8278, 0.3614, 0.7258], ["O", 0.9456, 0.0552, 0.6762], ["O", 0.9862, 0.9455, 0.7721], ["O", 0.0887, 0.7694, 0.6611], ["O", 0.6898, 0.8599, 0.3863], ["O", 0.687, 0.986, 0.7013], ["Zr", 0.9564, 0.5016, 0.3162], ["O", 0.7659, 0.6496, 0.8537], ["Zr", 0.8386, 0.0099, 0.7616], ["O", 0.3916, 0.1512, 0.3117], ["O", 0.4622, 0.7351, 0.3156], ["Zr", 0.4251, 0.4316, 0.5732], ["Zr", 0.1124, 0.0393, 0.5041], ["O", 0.6741, 0.8298, 0.528], ["O", 0.4593, 0.148, 0.5281], ["Zr", 0.6301, 0.3134, 0.6943], ["O", 0.7723, 0.3335, 0.5085], ["Zr", 0.9554, 0.5752, 0.6944], ["O", 0.3315, 0.4494, 0.3945], ["O", 0.5827, 0.1663, 0.6309], ["O", 0.111, 0.5641, 0.3947], ["O", 0.5301, 0.2949, 0.4216], ["O", 0.9501, 0.953, 0.3052], ["O", 0.6124, 0.445, 0.7592], ["O", 0.768, 0.4003, 0.275], ["O", 0.1832, 0.7366, 0.8871], ["O", 0.2003, 0.9074, 0.4928], ["Hf", 0.9737, 0.776, 0.8208], ["O", 0.3425, 0.9429, 0.618], ["O", 0.7525, 0.1034, 0.4763], ["O", 0.2227, 0.6874, 0.4985], ["Zr", 0.9668, 0.1418, 0.3147], ["Hf", 0.5982, 0.7059, 0.8427], ["O", 0.2442, 0.1277, 0.4259], ["O", 0.5767, 0.1, 0.37], ["O", 0.4746, 0.2092, 0.8499], ["Hf", 0.3383, 0.1242, 0.6117], ["Zr", 0.5314, 0.6159, 0.3594], ["O", 0.2249, 0.073, 0.6953], ["Hf", 0.7319, 0.4871, 0.4691], ["O", 0.1948, 0.8804, 0.7961], ["Hf", 0.8068, 0.9542, 0.4609], ["O", 0.9462, 0.1337, 0.4084], ["O", 0.505, 0.4205, 0.3219], ["O", 0.7965, 0.4059, 0.3936], ["Hf", 0.0154, 0.9094, 0.6793], ["O", 0.0576, 0.3701, 0.4905], ["Zr", 0.8819, 0.2849, 0.4328], ["O", 0.6957, 0.617, 0.4082], ["O", 0.9545, 0.8956, 0.4395], ["O", 0.4041, 0.6765, 0.8412], ["O", 0.7534, 0.5048, 0.653], ["O", 0.8061, 0.8047, 0.6385], ["O", 0.1893, 0.4056, 0.6235], ["O", 0.3445, 0.4835, 0.7458], ["O", 0.3286, 0.7163, 0.6058], ["Zr", 0.0144, 0.3665, 0.5819], ["O", 0.1129, 0.5764, 0.2578], ["Zr", 0.6757, 0.6312, 0.6876], ["O", 0.4796, 0.1054, 0.7372], ["Hf", 0.1115, 0.7365, 0.4305], ["Zr", 0.2922, 0.4191, 0.8274], ["O", 0.021, 0.5432, 0.6043], ["Zr", 0.6124, 0.2993, 0.3354], ["Hf", 0.303, 0.5782, 0.6763], ["O", 0.0004, 0.9018, 0.892], ["O", 0.8345, 0.1883, 0.597], ["Zr", 0.1762, 0.7753, 0.578], ["Hf", 0.3156, 0.2738, 0.3552], ["O", 0.4891, 0.4929, 0.8673], ["Zr", 0.2997, 0.0881, 0.7818], ["O", 0.3643, 0.5476, 0.5238], ["O", 0.6974, 0.6923, 0.2923], ["O", 0.3764, 0.7814, 0.7288], ["Hf", 0.2416, 0.531, 0.4492], ["O", 0.4923, 0.9521, 0.4817], ["Hf", 0.6365, 0.1364, 0.5438], ["O", 0.1287, 0.5483, 0.7227], ["O", 0.7512, 0.9136, 0.8556], ["O", 0.4601, 0.3199, 0.6463], ["Zr", 0.866, 0.788, 0.3562], ["O", 0.9474, 0.3194, 0.342], ["O", 0.3118, 0.8808, 0.3864], ["O", 0.8097, 0.108, 0.258], ["O", 0.4406, 0.7093, 0.4336], ["O", 0.7758, 0.3652, 0.8601], ["O", 0.5984, 0.4824, 0.5321], ["O", 0.6551, 0.744, 0.7574], ["Hf", 0.4928, 0.9577, 0.6803], ["O", 0.9402, 0.0389, 0.5393], ["Hf", 0.5001, 0.8811, 0.3769], ["O", 0.1708, 0.2483, 0.2987], ["O", 0.1194, 0.9599, 0.5895], ["O", 0.9873, 0.6995, 0.3509], ["H", 0.2126, 0.6188, 0.2641], ["H", 0.6969, 0.7543, 0.2612], ["H", 0.7869, 0.1806, 0.251], ["H", 0.3469, 0.0507, 0.3073], ["H", 0.5277, 0.1624, 0.8572], ["H", 0.0775, 0.9964, 0.895], ["H", 0.1692, 0.6674, 0.9176], ["H", 0.8307, 0.9339, 0.8822]]}, "structure_after_r2scan": {"lattice_angstrom": [[11.0, 0.0, 0.0], [-5.5, 9.526, 0.0], [0.0, 0.0, 21.783]], "sites_fractional": [["Mo", 0.1619, 0.6292, 0.074], ["S", 0.8291, 0.2948, 0.002], ["S", 0.8305, 0.2974, 0.1451], ["Mo", 0.3295, 0.9626, 0.0751], ["S", 0.9939, 0.6289, 0.0026], ["S", 0.9937, 0.6287, 0.1451], ["Mo", 0.1629, 0.1293, 0.0736], ["S", 0.8281, 0.7961, 0.0025], ["S", 0.8281, 0.7957, 0.1455], ["Mo", 0.3296, 0.4628, 0.0726], ["S", 0.9954, 0.1286, 0.0018], ["S", 0.9966, 0.1295, 0.1453], ["Mo", 0.4955, 0.7962, 0.0742], ["S", 0.1624, 0.4632, 0.0014], ["S", 0.1638, 0.4623, 0.1447], ["Mo", 0.4951, 0.2958, 0.0729], ["S", 0.1648, 0.9625, 0.003], ["S", 0.1619, 0.963, 0.1462], ["Mo", 0.662, 0.6293, 0.0732], ["S", 0.328, 0.2951, 0.001], ["S", 0.3296, 0.297, 0.1449], ["Mo", 0.8284, 0.9626, 0.0739], ["S", 0.4972, 0.6326, 0.0015], ["S", 0.4954, 0.6284, 0.1453], ["Mo", 0.6627, 0.1292, 0.0742], ["S", 0.33, 0.7971, 0.0031], ["S", 0.3283, 0.7947, 0.1465], ["Mo", 0.8278, 0.4619, 0.0731], ["S", 0.4954, 0.1276, 0.0024], ["S", 0.4968, 0.1313, 0.146], ["Mo", 0.9954, 0.7967, 0.0737], ["S", 0.6615, 0.462, 0.0003], ["S", 0.6612, 0.4623, 0.1445], ["Mo", 0.9964, 0.296, 0.0735], ["S", 0.6617, 0.9629, 0.0022], ["S", 0.6612, 0.9614, 0.1456], ["Zr", 0.2394, 0.7012, 0.8026], ["O", 0.5094, 0.6092, 0.6401], ["Zr", 0.9358, 0.3903, 0.8078], ["Zr", 0.4083, 0.0819, 0.4386], ["Hf", 0.7982, 0.9912, 0.6098], ["O", 0.9996, 0.6084, 0.7926], ["O", 0.9174, 0.2015, 0.7985], ["O", 0.25, 0.2337, 0.8159], ["O", 0.594, 0.9602, 0.5938], ["Zr", 0.6472, 0.4468, 0.8477], ["O", 0.276, 0.2345, 0.5505], ["Zr", 0.4776, 0.7885, 0.5289], ["O", 0.9406, 0.6506, 0.4825], ["O", 0.8963, 0.7233, 0.7301], ["O", 0.1434, 0.4833, 0.8391], ["O", 0.8371, 0.3714, 0.7241], ["O", 0.9541, 0.0658, 0.6764], ["O", 0.9983, 0.9577, 0.7727], ["O", 0.0965, 0.7807, 0.6601], ["O", 0.6965, 0.8798, 0.3864], ["O", 0.6964, 0.9988, 0.7008], ["Zr", 0.9556, 0.5093, 0.3158], ["O", 0.7747, 0.6613, 0.8525], ["Zr", 0.8473, 0.0192, 0.7618], ["O", 0.3926, 0.1639, 0.3071], ["O", 0.4662, 0.7416, 0.3145], ["Zr", 0.4295, 0.4427, 0.5745], ["Zr", 0.1178, 0.0494, 0.5035], ["O", 0.6855, 0.8469, 0.5268], ["O", 0.4657, 0.1552, 0.527], ["Zr", 0.6395, 0.326, 0.6933], ["O", 0.7798, 0.3493, 0.5078], ["Zr", 0.9646, 0.5872, 0.6936], ["O", 0.3332, 0.4564, 0.3954], ["O", 0.5915, 0.1795, 0.6296], ["O", 0.0956, 0.5528, 0.401], ["O", 0.5249, 0.2982, 0.4192], ["O", 0.956, 0.9631, 0.3079], ["O", 0.6215, 0.458, 0.7583], ["O", 0.7696, 0.4139, 0.2743], ["O", 0.1592, 0.7481, 0.8816], ["O", 0.2047, 0.9156, 0.4918], ["Hf", 0.9868, 0.7866, 0.8226], ["O", 0.3501, 0.9547, 0.6183], ["O", 0.763, 0.1241, 0.4737], ["O", 0.2321, 0.6997, 0.4976], ["Zr", 0.9684, 0.1501, 0.3154], ["Hf", 0.6048, 0.7199, 0.8411], ["O", 0.2463, 0.1324, 0.4245], ["O", 0.5714, 0.1055, 0.3668], ["O", 0.4808, 0.2233, 0.8488], ["Hf", 0.3478, 0.1367, 0.6101], ["Zr", 0.5334, 0.6218, 0.3591], ["O", 0.2345, 0.0866, 0.6939], ["Hf", 0.7401, 0.5025, 0.4698], ["O", 0.2049, 0.8932, 0.792], ["Hf", 0.8162, 0.9747, 0.4598], ["O", 0.9643, 0.1558, 0.4101], ["O", 0.5072, 0.4303, 0.3219], ["O", 0.7966, 0.4181, 0.3932], ["Hf", 0.0265, 0.9219, 0.6795], ["O", 0.07, 0.3806, 0.4948], ["Zr", 0.8988, 0.3088, 0.433], ["O", 0.6989, 0.6275, 0.4087], ["O", 0.9572, 0.9079, 0.4397], ["O", 0.4135, 0.7, 0.8427], ["O", 0.7635, 0.5176, 0.6525], ["O", 0.8176, 0.8172, 0.6374], ["O", 0.2085, 0.4197, 0.625], ["O", 0.36, 0.5061, 0.7482], ["O", 0.3401, 0.7307, 0.605], ["Zr", 0.0283, 0.3749, 0.5852], ["O", 0.1223, 0.5826, 0.2636], ["Zr", 0.6887, 0.6457, 0.6874], ["O", 0.4894, 0.1193, 0.7362], ["Hf", 0.1176, 0.7431, 0.4305], ["Zr", 0.2988, 0.4305, 0.8276], ["O", 0.0338, 0.5526, 0.6045], ["Zr", 0.613, 0.3066, 0.3345], ["Hf", 0.3189, 0.5966, 0.6762], ["O", 0.9979, 0.9146, 0.8923], ["O", 0.8426, 0.1996, 0.5964], ["Zr", 0.1854, 0.7873, 0.5776], ["Hf", 0.3176, 0.2814, 0.3557], ["O", 0.4966, 0.5078, 0.8661], ["Zr", 0.3085, 0.1017, 0.7801], ["O", 0.3732, 0.561, 0.5242], ["O", 0.7029, 0.7064, 0.2938], ["O", 0.3862, 0.7959, 0.7281], ["Hf", 0.2489, 0.5405, 0.4512], ["O", 0.5023, 0.963, 0.4795], ["Hf", 0.647, 0.1513, 0.5421], ["O", 0.1426, 0.5642, 0.722], ["O", 0.7635, 0.9223, 0.8561], ["O", 0.4688, 0.3318, 0.6457], ["Zr", 0.8711, 0.7975, 0.358], ["O", 0.9351, 0.3202, 0.3398], ["O", 0.3128, 0.8831, 0.3865], ["O", 0.8038, 0.099, 0.2589], ["O", 0.4467, 0.7179, 0.4324], ["O", 0.7825, 0.3767, 0.8592], ["O", 0.6011, 0.4904, 0.5316], ["O", 0.6638, 0.7592, 0.7563], ["Hf", 0.5036, 0.9724, 0.6793], ["O", 0.9489, 0.0543, 0.5392], ["Hf", 0.5056, 0.89, 0.375], ["O", 0.1717, 0.2584, 0.2997], ["O", 0.1284, 0.9715, 0.5888], ["O", 0.9939, 0.7095, 0.3516], ["H", 0.2222, 0.6213, 0.2678], ["H", 0.7021, 0.7726, 0.2649], ["H", 0.7725, 0.1657, 0.2526], ["H", 0.3475, 0.0633, 0.3029], ["H", 0.5326, 0.1754, 0.8573], ["H", 0.0702, 0.0119, 0.8923], ["H", 0.1384, 0.6774, 0.9127], ["H", 0.8457, 0.9319, 0.8793]]}, "definitions": "The barrier for holes is the channel's valence edge less the insulator's, and that for electrons is the insulator's conduction edge less the channel's. By our own rule, the glass's valence edge passes over one filled level for every 20 anions, which in oxides usually puts it 0.2 to 0.7 eV under the highest, and with nitrogen can put it further. Its conduction edge passes over up to as many empty levels that are spread over fewer than ten atoms.", "run_times": ["r²SCAN and HSE06 on the channel in our DFT code, 2 runs (3 to 12 atoms): 8 to 30 s each on 16 vCPUs (AMD EPYC, Intel Xeon).", "melt, quench and vibrations of the glass with PET-MAD, 6 runs (99 atoms): 1,718 to 1,877 s each on 4 vCPUs (AMD EPYC).", "r²SCAN relaxation of the glass in our DFT code, 6 runs (99 atoms): 141 to 843 s each on 16 vCPUs (AMD EPYC, Intel Xeon).", "levels of the glass in our DFT code, once with HSE06 and twice with dielectric-dependent PBE0, 6 runs (99 atoms): 269 to 452 s each on 16 vCPUs (AMD EPYC).", "melt and quench of the film with PET-MAD, 16 runs (117 atoms): 1,356 to 2,166 s each on 4 vCPUs (AMD EPYC).", "relaxation of the sheet on the film with PET-MAD and D3, 16 runs (153 atoms): 486 to 615 s each on 4 vCPUs (AMD EPYC).", "r²SCAN+rVV10 relaxation of the stack in our DFT code, 16 runs (153 atoms): 66 to 171 s each on 16 vCPUs (AMD EPYC, Intel Xeon)."]}